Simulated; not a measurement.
{"formula": "Sr2CaAl2Ge2", "space_group": "Immm", "property": "electric field gradients and quadrupole couplings", "method": {"name": "r²SCAN", "program": "dft", "known_error": "In our tests on 74 crystals, 83 quadrupole couplings of various elements lay typically 10% from the measured ones, and within 25% four times in five, though small ones can be far off."}, "notes": ["The gradients are for atoms at rest. Vzz is the tensor's principal value of largest size. A coupling is the size of eQVzz/h, for the isotope's tabulated quadrupole moment Q (Stone, IAEA, INDC(NDS)-0833, 2021)."], "caution": "Some of these results are doubtful; see the notes after them.", "structure": {"cell": {"a": 4.183, "b": 4.761, "c": 19.197}, "sites": [["Sr", "4i", 0, 0, 0.1836], ["Ca", "2b", 0, 0.5, 0.5], ["Al", "4j", 0.5, 0, 0.4348], ["Ge", "4i", 0, 0, 0.3607]], "relaxed_in": "r²SCAN", "starting_structure": "a calculated one from the Open Quantum Materials Database"}, "values": {"sites": {"Sr": {"Vzz_1e21_V_per_m2": 0.63, "asymmetry": 0.28, "isotope": "87Sr", "quadrupole_coupling_size_MHz": 4.66, "highest_NQR_line_MHz": 0.772}, "Ca": {"Vzz_1e21_V_per_m2": -1.72, "asymmetry": 0.43, "isotope": "43Ca", "quadrupole_coupling_size_MHz": 1.69, "highest_NQR_line_MHz": 0.356}, "Al": {"Vzz_1e21_V_per_m2": -1.58, "asymmetry": 0.52, "Vzz_axis": "along c (towards a neighbouring Al)", "isotope": "27Al", "quadrupole_coupling_size_MHz": 5.62, "highest_NQR_line_MHz": 1.61}, "Ge": {"Vzz_1e21_V_per_m2": 1.94, "asymmetry": 0.79, "isotope": "73Ge", "quadrupole_coupling_size_MHz": 9.2, "highest_NQR_line_MHz": 1.45}}}, "ground_state": {"method": "r²SCAN", "program": "dft", "energy_above_hull_meV_per_atom": 23, "magnetic_order": "none"}, "notes_on_the_results": {"notes": ["By Löwdin's projections, Al's p orbital along the axis of Vzz holds 0.78 electrons, and the two across it 0.77 each on average. These counts move charge from anions to cations, so they compare only between sites with like neighbours, and to about 0.03 electron. In our tests an imbalance of under 0.2 electron followed the gradient poorly.", "At Sr, Ca and Ge, a coarser mesh of k-points may change the gradient by up to a quarter, or by 0.04 × 10²¹ V/m² where it is small."]}, "run_times": {"this_property": ["r²SCAN single point with electric field gradients, 2 runs (7 atoms): 12 s (1,125 k-points) and 16 s (2,160 k-points) on 16 vCPUs (AMD EPYC).", "r²SCAN single point (7 atoms, 512 k-points): 27 s on 4 vCPUs (AMD EPYC).", "Together these used 9.3 vCPU-minutes."]}}